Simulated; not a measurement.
{"formula": "MgZr2O5", "space_group": "Cmcm", "property": "surface energy and band edges", "of": {"face": "(0 0 1)", "terminations": ["MgO, with O at 1.42 Å beneath it as cut", "O, with ZrO at 0.47 Å beneath it as cut"]}, "method": {"name": "r²SCAN on a slab, with HSE06 for the band edges that are marked so", "program": "dft", "known_error": "In our tests on ten faces, ionisation energies were on average 0.4 eV off in HSE06 and 0.8 in r²SCAN, and up to 1.1 and 1.7 too low (MgO), and seven faces' affinities 0.3 and 0.4 eV off on average, and up to 0.9 and 1.2; the surface energy is untested."}, "notes": ["The band edges are the crystal's own, and leave out the face's states in the gap, which either side may hold.", "The cut breaks 9.7 Mg–O (2.01 to 2.26 Å) and 4.8 Zr–O (2.13 Å) bonds per nm², for the two new faces together.", "The slab's two sides differ, so its energy and stress are their means, and any pair of numbers is in the order of the terminations.", "The slab is bare and stoichiometric. A learned potential (PET-OMat) chose its cut and starting positions, from which r²SCAN relaxed it, with its middle held. A reconstruction may have been missed.", "The remaining notes are on the crystal's structure and ground state.", "The gap in r²SCAN is typically 20 to 30% too narrow, by our tests."], "caution": "Some of these results are doubtful; see the notes after them.", "structure": {"cell": {"a": 3.975, "b": 10.375, "c": 10.458}, "sites": [["Mg", "4c", 0, 0.185, 0.25], ["Zr", "8f", 0, 0.1369, 0.5691], ["O", "4c", 0, 0.769, 0.25], ["O", "8f", 0, 0.0486, 0.1138], ["O", "8f", 0, 0.3048, 0.069]], "relaxed_in": "r²SCAN", "starting_structure": "a calculated one from the Open Quantum Materials Database", "slab": {"atoms": 32, "thickness_A": 20.9, "surface_cell": {"a": 3.98, "b": 5.56, "gamma": 69.0}}}, "values": {"mean_surface_energy_J_per_m2": 1.11, "ionisation_energy_eV": [6.04, 6.69], "electron_affinity_eV": [1.12, 1.77], "ionisation_energy_hse06_eV": [6.78, 7.41], "electron_affinity_hse06_eV": [0.74, 1.37], "filled_surface_states_above_valence_top_eV": 0.14, "empty_surface_states_below_conduction_bottom_eV": 0.35, "mean_tensile_surface_stress_averaged_over_directions_N_per_m": 0.0, "outer_atoms_move_out_from_slab_middle_A": [{"Mg": -0.25, "O": -0.12}, {"O": -0.03}]}, "ground_state": {"method": "r²SCAN", "program": "dft", "energy_above_hull_meV_per_atom": 54, "magnetic_order": "none"}, "notes_on_the_results": {"notes": ["The lowest of the face's empty states lies only 1.48 eV under the lower of the two vacuum levels. If it's on that side, it may reach well outside the face.", "The surface stress isn't converged with thickness: a thinner slab gives 0.2 N/m.", "Another cut of this face gives 1.17 J/m²."]}, "run_times": {"this_property": ["The learned potential PET-OMat, first guess at the structure, which DFT may not use (16 atoms): 7 s on 4 vCPUs (Intel Xeon).", "The learned potential PET-OMat, screening and relaxations of candidate slabs, 3 runs (at most 128 atoms): from 58 s (1 face) to 8.6 min (15 faces) on 16 vCPUs (AMD EPYC), summing to 11 min.", "r²SCAN relaxation in a fixed cell (48 atoms, 6 k-points, cell with vacuum, 5 steps): 3 s on one H100 GPU.", "r²SCAN relaxation in a fixed cell, 4 runs (cell with vacuum): from 25 s (32 atoms, 15 k-points, 6 steps) to 1.7 min (144 atoms, 4 k-points, 6 steps) on 16 vCPUs (AMD EPYC), summing to 3.8 min.", "r²SCAN relaxation in a fixed cell, 3 runs (cell with vacuum): from 20 s (16 atoms, 15 k-points, 5 steps) to 2.8 min (96 atoms, 4 k-points, 7 steps) on 4 vCPUs (Intel Xeon), summing to 3.9 min.", "r²SCAN single point, 9 runs: from 8 s (16 atoms, 52 k-points) to 67 s (48 atoms, 8 k-points, cell with vacuum) on 4 vCPUs, summing to 4.3 min.", "r²SCAN single point, 7 runs (cell with vacuum): from 19 s (32 atoms, 36 k-points) to 71 s (144 atoms, 4 k-points) on 16 vCPUs (AMD EPYC), summing to 4.0 min.", "r²SCAN single point (16 atoms, 108 k-points): 3 s on one H100 GPU.", "r²SCAN single point with band energies, 4 runs (cell with vacuum): from 49 s (80 atoms, 8 k-points, bands at 18 k-points) to 2.2 min (144 atoms, 4 k-points, bands at 12 k-points) on 16 vCPUs (AMD EPYC), summing to 4.9 min.", "r²SCAN single point with band energies, 2 runs (16 atoms, bands at 1 k-point): 8 s (24 k-points) and 9 s (48 k-points) on 4 vCPUs (AMD EPYC).", "HSE06 single point with band energies (16 atoms, 24 k-points, bands at 3 k-points): 24 s on 16 vCPUs (Intel Xeon).", "HSE06 single point, 3 runs (cell with vacuum): from 92 s (16 atoms, 16 k-points) to 18 min (48 atoms, 6 k-points) on 16 vCPUs (AMD EPYC), summing to 27 min.", "HSE06 single point (96 atoms, 4 k-points, cell with vacuum): 31 min on 32 vCPUs (AMD EPYC).", "Together these used 31 vCPU-hours and 6 s of an H100.", "These runs were for 4 cuts of its faces together."]}}